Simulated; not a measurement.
{"material": "amorphous Nb₁₉Ti₁₂Ta₆Te₆₃ oxide", "family": "optical oxide films and glasses", "design": {"base": "Te", "second": "Ti", "second_percent": 12, "third": "Ta", "third_percent": 6, "fourth": "Nb", "fourth_percent": 19}, "nominal_atomic_percent": {"Nb": 6.08, "O": 68.0, "Ta": 1.92, "Te": 20.16, "Ti": 3.84}, "method": "One cell of this glass, which learned potentials quenched from the melt and DFT then relaxed. One cell's values scatter about the glass's. Springs kept the hot anions from pairing. So fast a quench leaves more disorder than a real glass has, and the composition may really crystallise or unmix. VASP then calculated the cells in r²SCAN+rVV10 at one k-point, without spin. A cell counts as relaxed if no force is over 0.15 eV/Å. A learned potential proposes how the ions follow a strain or a field, and directions in which it slides are pinned. That can leave one cell's modulus a fifth too high. The moduli are Voigt's averages, an upper bound. Neighbours are counted within 1.32 times the cation's usual distance to its three nearest anions, and their means are over the cations. The mean bond length averages each kind of bond's median. The formation energy is from the elements' crystals and molecules, whose runs had their own cutoff and k-meshes, with no correction. The electrons' responses are plain r²SCAN's. The spectrum is of independent electrons on a finer mesh, with the empty bands raised by HSE06's shift. Tauc's line is fitted where α is 30,000 to 200,000 per cm, and no gap is given where it ends well below the cells' lowest transitions. The index is at 633 nm, from ε∞ in a finite field, with that spectrum's dispersion.", "check_against_measurements": {"summary": "Against measurements on dense films and bulk glasses of oxides and oxynitrides, this method's mean error, and its root-mean-square error in a change, were: density 1% low and 5% (45 cases); Young's modulus 18% low and 21% (29 cases); index 1% high and 3% (34 cases); dielectric constant κ 3% low and 37% (76 cases); Tauc gap 13% low and 23% (31 cases, and 1 with no value). Over amorphous materials of all sorts, they were 1% high and 2% for 50 bond lengths, and 1% high and 13% for 53 coordination numbers. No formation energy or thermal conductivity was compared.", "properties": {"density": {"bar": "met", "least_change_taken_as_resolved": "12%"}, "Young's modulus": {"bar": "missed, with an error in a change of 21% (23% among films), against a bar of 11% and 64% for predicting no change", "least_change_taken_as_resolved": "26%"}, "refractive index": {"bar": "missed, with an error in a change of 4.1% among films, against a bar of 3.5% and 19% for predicting no change", "least_change_taken_as_resolved": "7%"}, "dielectric constant κ": {"bar": "missed, with an error in a change of 37% (45% among films), against a bar of 15% and 90% for predicting no change", "least_change_taken_as_resolved": "57%"}, "Tauc gap": {"bar": "missed, with an error in a change of 23%, against a bar of 9% and 39% for predicting no change", "least_change_taken_as_resolved": "26%"}, "mean bond length": {"bar": "missed, with an error in a change of 2.7% among films, against a bar of 2% and 22% for predicting no change", "least_change_taken_as_resolved": "4%"}, "mean coordination number": {"bar": "missed, with an error in a change of 13% (15% among films), against a bar of 10% and 69% for predicting no change", "least_change_taken_as_resolved": "17%"}}}, "atoms_in_the_cell": {"Nb": 6, "O": 68, "Ta": 2, "Te": 20, "Ti": 4}, "density_g_per_cm3": 5.224, "youngs_modulus_gpa": 42.007, "mean_coordination": 4.688, "mean_bond_length_angstrom": 1.946, "formation_energy_ev_per_atom": -1.857, "static_dielectric_constant": 23.21, "refractive_index": 2.204, "tauc_gap_ev": 3.395, "bulk_modulus_gpa": 29.862, "shear_modulus_gpa": 16.596, "electronic_dielectric_constant": 4.564, "hse06_gap_between_levels_at_gamma_ev": 3.487, "failures": [], "structure_from_the_learned_potential": {"cubic_cell_side_angstrom": 11.328, "positions_angstrom": {"Nb": [[2.74, 6.816, 5.355], [3.922, 0.925, 4.637], [1.904, 3.179, 5.195], [7.37, 1.428, 3.767], [4.757, 4.415, 11.226], [8.097, 4.655, 1.869]], "O": [[4.647, 10.898, 9.175], [7.322, 9.078, 1.795], [0.219, 3.183, 4.476], [8.264, 1.233, 10.275], [4.184, 6.116, 0.628], [6.358, 11.155, 11.272], [5.493, 1.272, 3.536], [10.762, 7.936, 8.123], [4.998, 8.14, 9.093], [8.58, 3.375, 0.443], [9.508, 1.481, 4.236], [10.236, 1.291, 0.898], [7.812, 11.062, 4.618], [2.176, 9.362, 10.013], [3.153, 3.762, 9.318], [1.458, 6.194, 0.47], [5.266, 2.602, 10.156], [4.14, 2.934, 5.525], [4.188, 10.215, 4.95], [10.043, 7.74, 4.596], [0.563, 5.371, 9.324], [3.872, 7.806, 6.727], [7.73, 0.787, 1.962], [7.69, 6.401, 1.206], [3.735, 11.181, 0.529], [10.763, 1.015, 9.337], [1.057, 9.521, 1.879], [3.445, 3.485, 0.865], [9.413, 3.376, 8.877], [2.267, 7.462, 3.693], [10.334, 5.259, 7.149], [5.391, 5.455, 9.643], [4.583, 6.467, 4.647], [9.936, 10.473, 2.958], [7.071, 7.86, 4.48], [1.433, 8.562, 5.764], [4.702, 0.689, 6.512], [1.471, 6.47, 7.027], [0.944, 3.436, 1.885], [5.232, 8.946, 11.293], [9.457, 0.658, 6.9], [1.444, 3.523, 7.08], [8.794, 9.282, 6.304], [3.751, 8.911, 2.164], [1.058, 0.146, 0.135], [6.484, 5.196, 3.286], [10.158, 5.097, 1.548], [9.935, 7.826, 1.909], [8.968, 5.535, 3.62], [6.061, 9.726, 7.313], [2.98, 2.636, 3.466], [6.222, 4.241, 0.877], [7.914, 4.335, 6.85], [0.557, 1.016, 2.808], [6.882, 2.412, 5.421], [11.246, 3.441, 10.826], [3.67, 5.287, 7.163], [2.222, 5.046, 4.88], [5.671, 3.347, 7.7], [6.233, 6.112, 7.39], [2.967, 6.495, 9.412], [3.123, 0.109, 3.078], [10.082, 6.326, 10.609], [8.387, 6.559, 8.7], [9.849, 9.837, 0.247], [2.209, 1.289, 5.497], [7.839, 3.145, 3.026], [0.319, 10.38, 7.577]], "Ta": [[10.948, 10.793, 1.377], [2.021, 4.98, 8.163]], "Te": [[7.072, 1.625, 0.34], [5.824, 6.935, 3.294], [7.187, 5.055, 8.694], [2.334, 2.116, 1.755], [5.276, 10.199, 1.385], [1.211, 8.559, 7.631], [2.55, 11.127, 10.352], [9.963, 10.925, 8.356], [2.338, 9.539, 3.307], [2.896, 7.316, 11.207], [9.651, 3.501, 7.024], [10.663, 2.493, 2.742], [4.271, 2.344, 8.587], [9.696, 10.912, 4.874], [6.057, 9.655, 9.489], [8.487, 8.182, 0.648], [5.775, 3.893, 5.769], [10.528, 6.466, 3.121], [8.514, 7.542, 5.743], [4.277, 10.166, 6.91]], "Ti": [[4.59, 6.695, 8.083], [11.305, 5.185, 11.323], [9.946, 2.236, 10.525], [10.248, 6.32, 8.76]]}}, "structure_relaxed_by_dft": {"cubic_cell_side_angstrom": 11.472, "positions_angstrom": {"Nb": [[2.849, 6.93, 5.477], [3.993, 0.912, 4.736], [1.993, 3.274, 5.182], [7.443, 1.529, 3.763], [4.84, 4.47, 11.353], [8.231, 4.736, 1.788]], "O": [[4.582, 10.978, 9.34], [7.41, 9.086, 1.746], [0.3, 3.276, 4.474], [8.362, 1.161, 10.532], [4.208, 6.175, 0.576], [6.262, 11.359, 11.44], [5.556, 1.292, 3.633], [10.864, 7.949, 8.078], [5.021, 8.191, 9.296], [8.732, 3.447, 0.416], [9.622, 1.609, 4.171], [10.334, 1.351, 0.998], [7.973, 11.368, 4.705], [2.099, 9.506, 10.22], [3.181, 3.779, 9.383], [1.504, 6.257, 0.404], [5.327, 2.647, 10.26], [4.237, 2.955, 5.571], [4.224, 10.296, 5.045], [10.22, 7.615, 4.658], [0.589, 5.352, 9.389], [3.96, 7.904, 6.869], [7.74, 0.734, 1.989], [7.892, 6.434, 1.029], [3.664, 11.341, 0.569], [10.872, 0.99, 9.575], [1.043, 9.74, 2.01], [3.529, 3.494, 0.848], [9.445, 3.301, 9.016], [2.376, 7.604, 3.843], [10.476, 5.164, 7.319], [5.423, 5.472, 9.76], [4.739, 6.615, 4.762], [10.06, 10.627, 3.061], [7.278, 7.927, 4.501], [1.508, 8.704, 5.943], [4.741, 0.622, 6.583], [1.527, 6.522, 7.092], [0.993, 3.507, 1.856], [5.167, 9.114, 11.469], [9.665, 0.727, 7.105], [1.579, 3.59, 7.089], [9.054, 9.484, 6.131], [3.699, 9.087, 2.194], [1.022, 0.164, 0.189], [6.592, 5.384, 3.218], [10.326, 5.21, 1.446], [10.012, 7.915, 1.987], [9.131, 5.497, 3.519], [6.031, 9.82, 7.496], [3.043, 2.721, 3.468], [6.328, 4.335, 0.818], [7.995, 4.358, 7.013], [0.546, 1.1, 2.849], [6.981, 2.51, 5.457], [11.324, 3.477, 10.956], [3.768, 5.376, 7.283], [2.39, 5.134, 4.967], [5.711, 3.371, 7.774], [6.342, 6.18, 7.569], [2.999, 6.539, 9.507], [3.179, 0.089, 3.18], [10.336, 6.46, 10.673], [8.546, 6.518, 8.841], [10.01, 9.997, 0.353], [2.291, 1.37, 5.523], [7.823, 3.186, 2.936], [0.325, 10.472, 7.81]], "Ta": [[11.087, 10.992, 1.455], [2.057, 5.031, 8.219]], "Te": [[7.112, 1.566, 0.377], [5.918, 7.091, 3.372], [7.289, 5.083, 8.821], [2.378, 2.216, 1.769], [5.152, 10.368, 1.397], [1.178, 8.64, 7.775], [2.474, 11.269, 10.518], [10.107, 11.1, 8.53], [2.345, 9.706, 3.405], [2.939, 7.36, 11.282], [9.697, 3.457, 7.18], [10.822, 2.581, 2.764], [4.324, 2.394, 8.71], [9.851, 11.187, 4.892], [5.991, 9.766, 9.651], [8.637, 8.286, 0.649], [5.834, 3.924, 5.865], [10.67, 6.488, 3.066], [8.698, 7.712, 5.78], [4.267, 10.249, 6.995]], "Ti": [[4.675, 6.743, 8.225], [0.016, 5.245, 11.397], [10.008, 2.271, 10.741], [10.405, 6.348, 8.836]]}}, "run_times": ["melt and quench on the learned potential PET-MAD-S 1.6 (with VASP's single points, to correct its pressure), 6 runs (97 to 100 atoms): 4,026 to 7,383 s each on 4 vCPUs (AMD EPYC, Intel Xeon).", "r²SCAN+rVV10 relaxation in VASP, 6 runs (97 to 100 atoms): 568 to 5,213 s each on 16 vCPUs (AMD EPYC, Intel Xeon).", "r²SCAN response to a field in VASP, 4 runs (97 to 100 atoms): 1,946 to 3,088 s each on 16 vCPUs (AMD EPYC, Intel Xeon).", "r²SCAN+rVV10 force constants in VASP, 4 runs (97 to 100 atoms): 596 to 931 s each on 16 vCPUs (AMD EPYC, Intel Xeon).", "r²SCAN+rVV10 elastic constants in VASP, 5 runs (97 to 100 atoms): 922 to 1,087 s each on 16 vCPUs (AMD EPYC, Intel Xeon).", "HSE06 levels in VASP, 4 runs (97 to 100 atoms): 228 to 366 s each on 16 vCPUs (AMD EPYC, Intel Xeon).", "r²SCAN optical spectrum in VASP, 4 runs (97 to 100 atoms): 632 to 1,611 s each on 16 vCPUs (AMD EPYC, Intel Xeon).", "r²SCAN+rVV10 elastic constants in VASP, with no result: 1,402 s on 16 vCPUs (AMD EPYC)."]}